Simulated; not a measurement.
{"material": "amorphous Ge₃₀Se₃₆Te₃₄", "family": "selector and phase-change alloys", "design": {"base": "Ge", "second": "Se", "second_percent": 36, "third": "Te", "third_percent": 34, "fourth": null, "fourth_percent": 0}, "nominal_atomic_percent": {"Ge": 30.0, "Se": 36.0, "Te": 34.0}, "method": "One cell of this glass, which learned potentials quenched from the melt and DFT then relaxed. One cell's values scatter about the glass's. The melts were cooled under a load, which was chosen to bring six trial glasses near their measured densities. So fast a quench leaves more disorder than a real glass has, and the composition may really crystallise or unmix. VASP then calculated the cells in r²SCAN+rVV10 at one k-point, without spin. A cell counts as relaxed if no force is over 0.15 eV/Å. A learned potential proposes how the ions follow a strain or a field, and directions in which it slides are pinned. That can leave one cell's modulus a fifth too high. The moduli are Voigt's averages, an upper bound. Neighbours are counted within 0.4 Å of the sum of their covalent radii but not across four-membered rings, and their means are over the atoms. The mean bond length averages each kind of bond's median. The formation energy is from the elements' crystals and molecules, whose runs had their own cutoff and k-meshes, with no correction. The electrons' responses are plain r²SCAN's. The spectrum is of independent electrons on a finer mesh, with the empty bands raised by HSE06's shift. Tauc's line is fitted where α is 100,000 to 400,000 per cm. The index is at 1550 nm, from that spectrum alone. The index leaves out the defects' absorption, below the Tauc gap or under 0.25 eV in r²SCAN. A nearly gapless cell's index can be a fifth from the others'.", "check_against_measurements": {"summary": "Against measurements on chalcogenide films and glasses, this method's mean error, and its root-mean-square error in a change, were: density 3% low and 4% (32 cases, and 1 with no value); Young's modulus 14% low and 20% (32 cases); index 7% high and 11% (18 cases); dielectric constant κ 4% high and 24% (8 cases, and 2 with no value); Tauc gap 22% low and 29% (27 cases). Over amorphous materials of all sorts, they were 1% high and 2% for 50 bond lengths, and 1% high and 13% for 53 coordination numbers. Between like materials the Tauc gap did no better than predicting no change. There were too few cases to judge dielectric constant κ. No formation energy or thermal conductivity was compared.", "properties": {"density": {"bar": "met", "least_change_taken_as_resolved": "10%"}, "Young's modulus": {"bar": "missed, with an error in a change of 20%, against a bar of 13% and 44% for predicting no change", "least_change_taken_as_resolved": "22%"}, "refractive index": {"bar": "missed, with an error in a change of 11%, against a bar of 3.5% and 22% for predicting no change", "least_change_taken_as_resolved": "13%"}, "mean bond length": {"bar": "missed, with an error in a change of 2.7% among films, against a bar of 2% and 22% for predicting no change", "least_change_taken_as_resolved": "4%"}, "mean coordination number": {"bar": "missed, with an error in a change of 13% (15% among films), against a bar of 10% and 69% for predicting no change", "least_change_taken_as_resolved": "17%"}}, "failed": {"Tauc gap, between like materials": "an error in a change of 29%, against a bar of 9% and 24% for predicting no change"}}, "atoms_in_the_cell": {"Ge": 30, "Se": 36, "Te": 34}, "density_g_per_cm3": 4.86, "youngs_modulus_gpa": 21.876, "mean_coordination": 2.6, "mean_bond_length_angstrom": 2.522, "formation_energy_ev_per_atom": -0.069, "static_dielectric_constant": 15.101, "refractive_index": 3.334, "tauc_gap_ev": 0.949, "bulk_modulus_gpa": 15.279, "shear_modulus_gpa": 8.672, "electronic_dielectric_constant": 10.053, "hse06_gap_between_levels_at_gamma_ev": 1.06, "failures": [], "structure_from_the_learned_potential": {"cubic_cell_side_angstrom": 14.643, "positions_angstrom": {"Ge": [[14.182, 0.947, 5.421], [3.306, 6.884, 1.76], [14.583, 12.476, 0.566], [5.796, 2.785, 13.992], [5.452, 8.413, 4.658], [7.049, 6.619, 3.744], [10.814, 11.997, 0.639], [4.344, 14.503, 5.145], [0.218, 11.682, 11.611], [13.812, 4.254, 9.813], [4.652, 3.616, 6.168], [10.993, 3.859, 3.147], [7.668, 10.353, 13.177], [13.671, 8.93, 4.353], [10.632, 9.109, 6.295], [12.858, 14.434, 12.903], [0.016, 6.339, 13.056], [7.403, 10.596, 2.163], [10.436, 7.785, 2.935], [13.709, 9.828, 7.921], [7.335, 0.497, 11.46], [2.527, 4.42, 9.176], [9.246, 7.405, 11.238], [10.532, 1.965, 5.648], [4.712, 6.649, 7.905], [6.835, 2.371, 3.322], [14.156, 6.873, 1.903], [8.798, 14.624, 8.205], [8.796, 4.001, 12.972], [10.776, 2.054, 10.492]], "Se": [[6.774, 4.913, 13.71], [3.077, 6.685, 9.676], [12.698, 11.983, 7.818], [11.414, 4.143, 5.487], [3.742, 7.393, 14.099], [10.362, 5.709, 12.573], [13.694, 6.408, 10.861], [11.715, 3.521, 8.885], [13.626, 13.545, 10.819], [9.585, 2.372, 14.499], [0.08, 0.042, 14.337], [12.819, 6.42, 14.628], [10.675, 13.584, 13.513], [13.732, 10.913, 13.576], [1.315, 4.315, 13.421], [0.594, 9.369, 6.1], [11.774, 10.332, 4.602], [1.384, 5.411, 1.711], [0.112, 2.784, 3.995], [3.542, 5.711, 6.032], [5.347, 8.764, 7.067], [11.971, 0.091, 5.662], [9.062, 12.346, 2.234], [6.658, 0.242, 4.565], [8.056, 8.332, 1.795], [3.413, 2.172, 4.797], [13.192, 6.578, 4.088], [10.546, 14.404, 9.853], [12.1, 8.066, 7.912], [6.642, 14.628, 9.118], [8.498, 2.89, 10.826], [9.423, 7.381, 5.211], [9.79, 5.501, 2.01], [4.358, 3.017, 8.539], [8.963, 2.193, 7.397], [14.519, 9.213, 2.128]], "Te": [[12.719, 12.522, 2.343], [11.001, 9.359, 11.475], [9.498, 1.666, 3.255], [3.082, 8.731, 3.549], [8.925, 6.837, 8.729], [1.56, 8.483, 13.5], [2.696, 12.193, 12.301], [5.624, 10.295, 10.185], [3.837, 2.695, 0.993], [4.877, 1.666, 11.843], [4.037, 0.089, 14.567], [5.825, 11.128, 0.171], [6.95, 7.997, 12.347], [0.489, 4.439, 7.514], [4.245, 11.745, 8.328], [6.333, 10.905, 4.471], [7.434, 0.938, 0.198], [0.628, 13.28, 4.822], [1.248, 3.064, 11.15], [5.152, 5.275, 2.343], [0.502, 12.947, 7.615], [0.583, 9.628, 10.024], [0.495, 1.265, 7.833], [7.651, 12.008, 11.136], [7.093, 4.192, 5.431], [13.174, 2.849, 2.032], [8.779, 12.871, 6.277], [10.123, 9.562, 14.136], [6.679, 5.274, 9.06], [2.165, 11.629, 1.672], [3.119, 13.647, 10.052], [9.499, 10.777, 7.961], [12.453, 2.339, 12.472], [2.907, 14.182, 2.479]]}}, "structure_relaxed_by_dft": {"cubic_cell_side_angstrom": 14.733, "positions_angstrom": {"Ge": [[14.137, 1.201, 5.595], [3.339, 6.962, 1.833], [14.526, 12.512, 0.49], [6.121, 2.688, 14.037], [5.534, 8.32, 4.699], [7.075, 6.446, 3.693], [10.669, 12.028, 0.56], [4.335, 14.625, 5.104], [0.173, 11.681, 11.676], [13.661, 4.263, 10.194], [4.583, 3.658, 6.218], [10.955, 3.973, 3.176], [7.629, 10.28, 13.268], [13.737, 8.919, 4.421], [10.726, 9.144, 6.408], [12.743, 14.468, 12.811], [0.07, 6.426, 13.14], [7.406, 10.686, 2.217], [10.553, 7.882, 3.008], [13.791, 9.838, 7.97], [7.791, 0.385, 11.606], [2.559, 4.468, 9.397], [9.25, 7.446, 11.287], [10.41, 2.074, 5.687], [4.7, 6.688, 7.933], [6.757, 2.46, 3.331], [14.247, 6.921, 1.907], [8.968, 14.622, 8.199], [9.064, 3.981, 12.986], [10.947, 2.239, 10.291]], "Se": [[7.031, 4.845, 13.837], [3.044, 6.781, 9.688], [12.839, 12.025, 7.756], [11.196, 4.292, 5.535], [3.76, 7.491, 14.278], [10.531, 5.76, 12.482], [14.004, 6.615, 10.914], [11.573, 3.973, 8.843], [13.585, 13.4, 10.812], [9.965, 2.399, 14.488], [14.6, 14.699, 14.332], [12.932, 6.498, 14.705], [10.575, 13.428, 13.397], [13.771, 10.856, 13.639], [1.5, 4.521, 13.606], [0.58, 9.261, 6.173], [11.875, 10.371, 4.713], [1.423, 5.504, 1.872], [14.636, 3.141, 4.277], [3.496, 5.758, 6.063], [5.413, 8.78, 7.097], [11.943, 0.265, 5.748], [9.001, 12.466, 2.237], [6.633, 0.278, 4.477], [8.201, 8.5, 1.811], [3.399, 2.21, 4.805], [13.197, 6.594, 4.062], [10.838, 14.65, 9.693], [12.166, 8.072, 8.038], [6.9, 14.521, 9.302], [8.632, 2.845, 10.879], [9.493, 7.491, 5.272], [9.889, 5.65, 1.964], [4.354, 3.064, 8.595], [8.706, 2.045, 7.305], [14.605, 9.257, 2.213]], "Te": [[12.59, 12.5, 2.214], [10.918, 9.452, 11.559], [9.456, 1.779, 3.261], [3.158, 8.8, 3.614], [8.853, 6.916, 8.779], [1.551, 8.583, 13.731], [2.59, 12.406, 12.411], [5.565, 10.364, 10.366], [3.98, 2.529, 0.725], [5.311, 1.431, 11.91], [4.62, 14.601, 14.647], [5.769, 11.018, 0.212], [6.937, 7.901, 12.447], [0.397, 4.335, 7.857], [4.265, 11.821, 8.499], [6.391, 10.872, 4.552], [7.782, 0.896, 0.215], [0.538, 13.719, 4.765], [1.663, 3.113, 11.476], [5.123, 5.205, 2.261], [0.483, 13.021, 7.456], [0.751, 9.819, 9.95], [0.364, 1.447, 8.03], [7.698, 12.025, 11.293], [7.05, 4.256, 5.503], [13.205, 2.946, 2.218], [8.867, 12.852, 6.307], [10.022, 9.514, 14.285], [6.654, 5.298, 9.108], [2.017, 11.78, 1.746], [3.068, 13.776, 10.135], [9.557, 10.801, 8.05], [12.831, 2.304, 12.132], [3.07, 14.275, 2.36]]}}, "run_times": ["melt and quench on a learned NEP in LAMMPS, and an anneal on PET-MAD-S 1.6, 6 runs (100 atoms): 626 to 1,385 s each on 4 vCPUs (AMD EPYC, Intel Xeon).", "r²SCAN+rVV10 relaxation in VASP, 6 runs (100 atoms): 542 to 1,729 s each on 16 vCPUs (AMD EPYC, Intel Xeon).", "r²SCAN response to a field in VASP, 3 runs (100 atoms): 1,876 to 3,770 s each on 16 vCPUs (AMD EPYC, Intel Xeon).", "r²SCAN+rVV10 force constants in VASP, 3 runs (100 atoms): 477 to 847 s each on 16 vCPUs (AMD EPYC, Intel Xeon).", "r²SCAN+rVV10 elastic constants in VASP, 6 runs (100 atoms): 662 to 1,584 s each on 16 vCPUs (AMD EPYC, Intel Xeon).", "HSE06 levels in VASP, 4 runs (100 atoms): 168 to 260 s each on 16 vCPUs (Intel Xeon).", "r²SCAN optical spectrum in VASP, 4 runs (100 atoms): 506 to 596 s each on 16 vCPUs (AMD EPYC, Intel Xeon).", "r²SCAN response to a field in VASP, with no result: 194 s on 16 vCPUs (AMD EPYC)."]}